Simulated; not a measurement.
{"defect": "a dangling bond on Ge, backed by three Ge", "passivant": "F", "place": "1.4 Å into the Ge from interface 2, Ge(001) under GeO₂", "stack": "GeO₂ on Ge(001)", "series": ["one dangling bond's passivants (at H102, a dangling bond on Ge, backed by three Ge) in a stack of GeO₂ on Ge(001), by the passivant", "F on the dangling bonds in a stack of GeO₂ on Ge(001)"], "model": "The clean cell has 193 atoms and is 11.4 × 11.4 Å in the plane. It repeats 18 Å of Ge and 11 Å of amorphous GeO₂, with no vacuum. In the plane the Ge has r²SCAN's lattice constant (a = 5.677 Å). The film is one small, fully bonded network of about 3.6 g/cm³, which stands in for the glass. The channel's atoms with one, two and three bonds to O number 4, 4 and 0 at interface 1, and 1, 4 and 3 at interface 2. The cell is one of 48 networks that were annealed by switching bonds under a model of springs, with six H atoms on chosen sorts of site. The learned potential PET-MAD relaxed the lowest, and r²SCAN chose among eight for a low energy, a clean gap, a small field in the channel and a usual density. The cell was aged until 47 anneals and pushes with PET-MAD proposed nothing that r²SCAN put 0.01 eV lower. r²SCAN then relaxed its atoms and its period. A real interface has many local structures, and this is only one.", "method": "Plane-wave PAW DFT in our DFT code, with waves that fade out about a cutoff of 510 eV and end at 561, the one k-point (¼, ¼, ¼) and 0.01 eV of Gaussian smearing. The meta-GGA r²SCAN and the screened hybrid HSE06 each relaxed all the atoms, at a fixed lattice. The learned potential PET-MAD, which knows no charge, relaxed 11 starts of the bare defect and 40 with the passivant, and proposed their forms. Rough neutral single points, and then the relaxed states' orbitals, suggested which charges could be stable with the Fermi level between about -1.6 and 2.0 eV on HSE06's scale below. No charge past ±4 was tried, nor past ±2 in a cell that differs from the clean one only by an O atom or an added H. r²SCAN relaxed the likeliest forms, and any that were built by rule, with the charge +1, 0 or −1 when bare and 0 with the passivant. In each charge that the passivated one held, it also relaxed any new form among the lowest two that another learned potential found from those forms and 32 or more distortions. For the passivated defect that search had two rounds, whose starts and forms are counted together, repeats included. The second had more and other distortions, and handed up to twice as many forms to r²SCAN. HSE06 relaxed the lowest of them, and further starts. Each charge's lowest state was then solved again with a free spin and a search for lower electronic states. A charge counts only if it stays at the defect, and its periodic images are removed by this study's own solution of Komsa and Pasquarello's model for layered dielectrics. The single points are only of the charges that HSE06 holds. So small a cell can't show a shallow level. A layer's band edges are calculated apart, in the same functional on a k-mesh, and lined up by the potential at its inner atoms. They are the bulk material's, and lack a thin layer's confinement, though a monolayer's are those of the lone sheet. A crystal's have r²SCAN's shift from spin–orbit coupling, which nothing else has, and a glass's lie in the tails of its bands. No energy has vibrations or temperature.", "known_errors": "Against 10 measured activation energies of H₂'s reaction with dangling bonds and of the H's loss, with zero-point terms, HSE06 was 0.35 eV off on average (16% of their size). That missed our marks, but beat predicting no change between like cases. The others' mean misses were: HISS 0.36 eV (17%), r²SCAN 0.39 eV (18%). At the Si and Ge of a channel, its barriers counted from H₂ in the gas were on average 0.33 eV too low (21%), and its energies to free an H atom 0.48 eV too high (18%). Some of the measured barriers count from H₂ dissolved in the oxide, which could move that first error by 0.1 eV (6%) either way. Those are all in Si, SiGe, SiC or SiO₂, and no other material's, passivant's or step's energy was checked. r²SCAN's anharmonic X–H stretches were on average 2.6% from 12 measured ones, some of them on free surfaces. That failed our check, as it did no better between like cases than predicting no change. Against 10 measured levels of dangling bonds at Si and SiC under SiO₂, HSE06 was 0.58 eV off on average (28% of the gap). That failed our check, as it did no better between like cases than predicting no change. On Si its +1/0 levels were on average 0.31 eV too low (28%), and its 0/−1 levels 0.13 eV too high (12%). On SiC those of a C adatom over a second-layer C, which may not be the measured centre, were 2.01 eV too high (62%). Against 46 measured levels of main-group defects in bulk crystals, placed in the middle of such stacks' channels, HSE06 gave a value for 43, and was 0.13 eV off on average (7% of the gap). That missed our marks, but beat predicting no change between like cases. Against 24 measured levels of transition metals placed likewise, HSE06 was 0.18 eV off on average (13% of the gap). That passed our check. Against 9 measured levels in insulators, which are less surely assigned, HSE06 gave a value for 7, and was 0.54 eV off on average (8% of the insulator's calculated gap), mostly too low. That missed our marks, but beat predicting no change between like cases. Against 36 measured valence offsets at insulators, HSE06 was 0.73 eV off on average (36% of their size), mostly too low. That missed our marks, but beat predicting no change between like cases. HSE06's isotropic hyperfine couplings were a median of 22% from 9 measured ones. That missed our marks, but beat predicting no change between like cases. This stack's HSE06 barrier for holes from Ge into amorphous GeO₂, as a mean over its interfaces, is 0.64 eV (16%) under the median of 3 laboratories' measurements, which span 0.9 eV. A 4×4 k-mesh moved r²SCAN's formation energies of seven defects by up to 0.03 eV (about 1%) in a stack on Si that is 12 Å wide, and a Si vacancy's by 0.18 eV (about 5%) in one of 11 Å. The search for forms had one round unless the method says two, and it can miss a lower one, above all in a glass. After one round, a harder search put some charge over 0.1 eV lower in r²SCAN in 18 of 70 random defects, by 0.55 eV on average (19% of those formation energies) and up to 1.3. After two, a third round did so in 8 of 50 others, by 0.47 eV on average (23% of those formation energies) and up to 1.0. A state with fewer than two unpaired electrons had our DFT code's light search for lower electronic states, and its standard one lowered none of 180 such states. In 139 defects, VASP's r²SCAN levels on the same structures differed by 0.02 eV on average (0.8% of the first layer's HSE06 gap). In 73 cases drawn at random, a wider search from another seed found a passivated form over 0.1 eV lower in r²SCAN for 21, by up to 3.44 eV (74% of its binding energy). In 69 cases, VASP's r²SCAN binding energy on the same structures differed by 0.03 eV on average (0.5%).", "notes": ["The stack was built round an H atom at this site, so a larger passivant may have less room than one that was there as the insulator grew.", "In each charge the search preferred forms in which the passivant stays as a cap on that atom. One with other bonds can be lower.", "The lone interstitial: In HSE06's charge +1 it brings the new bonds Ge53–F194 and Ge62–F194. In HSE06's charge −1 it makes no bond.", "Bare: At a level outside the gap of Ge, one of the two charges would in time give its carrier to those bands. It stays at the defect here, since this thin cell's gap is wider or its own atoms hold it.", "With the passivant: No other charge was run, as no form had an orbital at the defect that could take one in that range. This cell can't show a shallow level."], "conventions": "Edges, levels and orbitals count from each functional's own valence edge of Ge, where that layer comes nearest to the bare defect, though a lone interstitial inside that layer counts from the edge at its own place. A built-in field makes that edge vary with depth, which moves any energy that changes the charge. A binding energy is what it takes to remove the passivant, and a reaction energy is negative where passivation gives energy off. An energy at an edge or at mid-gap has the Fermi level there in Ge, and each defect in its lowest held charge. Atoms keep their numbers in the clean stack, added ones follow those, and z runs across the layers. Each near atom is at its periodic image nearest the defect, so a bond may cross the cell's edge. An IAO charge is an atom's charge in our DFT code's intrinsic atomic orbitals.", "band_edges_eV": {"HSE06": {"Ge": {"valence": 0.0, "conduction": 0.67}, "amorphous GeO₂": {"valence": -3.17, "conduction": 2.01}}, "HISS": {"Ge": {"valence": 0.0, "conduction": 0.93}, "amorphous GeO₂": {"valence": -3.66, "conduction": 2.62}}, "TASK": {"Ge": {"valence": 0.0, "conduction": 0.73}, "amorphous GeO₂": {"valence": -2.78, "conduction": 2.45}}, "r²SCAN": {"Ge": {"valence": 0.0, "conduction": 0.26}, "amorphous GeO₂": {"valence": -2.48, "conduction": 1.46}}, "G₀W₀ from HSE06, in the bulk crystal, on HSE06's scale, with no like correction to the defect's levels": {"known_error": "G₀W₀'s edges aren't shown to be better than the hybrids'.", "Ge": {"valence": -0.51, "conduction": 0.27}}}, "binding_energy_eV": {"against a free F atom": {"with both in charge 0": {"HSE06": 4.11, "HISS": 4.26, "r²SCAN": 4.29}, "at the valence edge": {"HSE06": 4.11, "HISS": 4.26, "r²SCAN": 4.22}, "at mid-gap": {"HSE06": 3.9, "HISS": 4.15, "r²SCAN": 4.09}, "at the conduction edge": {"HSE06": 3.57, "HISS": 3.69, "r²SCAN": 3.96}}, "against interstitial F, as found at one place 7.5 Å into the Ge": {"at the valence edge, where HSE06 gives that the charge +1": {"HSE06": 1.68, "r²SCAN": 1.5}, "at mid-gap, where HSE06 gives that the charge −1": {"HSE06": 1.34, "r²SCAN": 1.24}, "at the conduction edge, where HSE06 gives that the charge −1": {"HSE06": 0.68, "r²SCAN": 0.97}}}, "reaction_energy_at_mid-gap_eV": {"exchanging atoms with F₂ molecules": {"HSE06": -3.13, "HISS": -3.5, "r²SCAN": -3.23}, "from HF, giving off 1/2 H₂": {"HSE06": -0.22, "HISS": -0.46, "r²SCAN": -0.42}}, "effect on the gap of Ge": {"bare, it has a deep level in the gap; with the passivant, it is neutral across the gap": ["HSE06", "HISS"], "bare, it has the charge −1 across the gap, as a fixed charge or an ionised acceptor; with the passivant, it is neutral across the gap": ["r²SCAN"]}, "lowest_held_charges_as_the_Fermi_level_rises_through_that_gap": {"bare": {"HSE06": ["0", "−1"], "HISS": ["0", "−1"], "TASK": ["0", "−1"], "r²SCAN": ["−1"]}, "passivated": {"HSE06": ["0"], "HISS": ["0"], "r²SCAN": ["0"]}}, "charge_transition_levels_eV": {"bare": {"+1/0": {"HSE06": -0.31, "HISS": -0.3, "TASK": -0.68, "r²SCAN": -0.46}, "0/−1": {"HSE06": 0.12, "HISS": 0.36, "TASK": 0.06, "r²SCAN": -0.07}}, "passivated": "No deep level was found."}, "agreement_of_the_functionals": {"spread_of_the_binding_energy_at_mid-gap": "0.25 eV, or 6% of HSE06's binding energy", "all_give_the_reaction_with_the_elements_one_sign": true, "all_give_one_effect_on_the_gap": false}, "bare_at_mid-gap_in_HSE06": [{"charge": "−1", "net_spin_moment_mu_B": 0, "atoms": [{"atom": "Ge4", "bonds_angstrom": {"Ge15": 2.531, "Ge10": 2.557, "Ge3": 2.623}, "bond_angles_degrees": [92.8, 101.0, 101.4], "iao_charge": -0.02, "iao_charge_in_the_clean_stack": 0.12}], "largest_move_of_a_host_atom_angstrom": {"within 5 Å": 0.46, "beyond": 0.07}, "localised_orbitals": [{"eV": -0.22, "spin": "both", "filling": 1.0, "share_on_the_near_atoms": 0.64, "largest_shares": {"Ge4": 0.28, "Ge15": 0.07, "Ge3": 0.07, "Ge10": 0.05}}], "included_correction_for_periodic_images_eV": 0.04}], "passivated_in_HSE06": [{"charge": "0", "net_spin_moment_mu_B": 0, "atoms": [{"atom": "F194", "bonds_angstrom": {"Ge4": 1.753}, "iao_charge": -0.51}, {"atom": "Ge4", "bonds_angstrom": {"F194": 1.753, "Ge15": 2.47, "Ge10": 2.501, "Ge3": 2.537}, "bond_angles_degrees": [96.3, 101.9, 105.8, 113.8, 114.9, 123.9], "iao_charge": 0.56, "iao_charge_in_the_clean_stack": 0.12}], "new_bonds_angstrom": {"Ge4–F194": 1.75}, "largest_move_of_a_host_atom_angstrom": {"within 5 Å": 0.19, "beyond": 0.06}, "included_correction_for_periodic_images_eV": 0.0, "near_atoms_angstrom": {"Ge4": [-0.3, 0.04, 0.82], "F194": [0.3, -0.04, -0.82], "Ge3": [-2.14, -1.69, 0.53], "Ge15": [1.65, -0.72, 2.13], "O171": [-0.39, 2.18, -1.79], "Ge10": [-1.08, 2.15, 1.92], "Ge123": [1.36, 2.19, -1.78], "O162": [2.46, 0.82, -1.95], "O154": [1.73, 2.75, -0.17], "O173": [1.9, -2.12, -2.15], "Ge113": [2.56, -0.67, -2.85], "O163": [-1.51, -2.03, -3.08], "Ge128": [-2.85, -2.07, -1.94], "Ge111": [2.36, -3.27, -0.92], "Ge12": [-1.17, -3.44, 2.0], "Ge20": [0.29, -2.17, 3.53], "Ge19": [-2.58, 0.8, 3.37], "Ge11": [-3.93, -0.68, 1.9], "O132": [1.48, -0.46, -4.18]}}], "run_times": ["r²SCAN relaxation in our DFT code, 23 runs (192 to 194 atoms): 119 to 1,134 s each on 16 vCPUs (AMD EPYC, Intel Xeon, Intel Xeon 6975P-C).", "search of the defect's forms with the learned potential PET-MAD, 5 runs (192 to 194 atoms): 131 to 205 s each on 16 vCPUs (AMD EPYC, Intel Xeon).", "r²SCAN single point with a search for lower states in our DFT code, 6 runs (192 to 194 atoms): 159 to 390 s each on 16 vCPUs (AMD EPYC, AMD EPYC 9755, Intel Xeon).", "r²SCAN rough single points on the proposed forms in our DFT code, 7 runs (192 to 194 atoms): 76 to 318 s each on 16 vCPUs (AMD EPYC, AMD EPYC 9755, Intel Xeon).", "HSE06 relaxation in our DFT code, 4 runs (193 to 194 atoms): 228 to 725 s each on 32 vCPUs (AMD EPYC, Intel Xeon).", "HSE06 single point with a search for lower states in our DFT code, 4 runs (192 to 193 atoms): 43 to 49 s each on one H200.", "HSE06 relaxation in our DFT code, 3 runs (192 atoms): 15 to 25 s each on one H200.", "HISS single point with a search for lower states in our DFT code, 4 runs (192 to 193 atoms): 60 to 92 s each on one H200.", "TASK single point with a search for lower states in our DFT code, 4 runs (192 to 193 atoms): 150 to 349 s each on 16 vCPUs (AMD EPYC, Intel Xeon).", "r²SCAN relaxation in our DFT code, 2 runs (193 atoms): 13 to 14 s each on one H100.", "relaxations with a learned potential, and not DFT, 6 runs (193 to 194 atoms): 3 to 13 s each on one shared H100.", "r²SCAN single point with a search for lower states in our DFT code (193 atoms): 13 s on one H100.", "HSE06 relaxation in our DFT code (193 atoms): 19 s on one H100.", "HSE06 single point with a search for lower states in our DFT code (193 atoms): 44 s on one H100.", "HISS single point with a search for lower states in our DFT code (193 atoms): 57 s on one H100.", "HSE06 single point with a search for lower states in our DFT code, 2 runs (194 atoms): 1,454 to 1,840 s each on 32 vCPUs (Intel Xeon)."]}